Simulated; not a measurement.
{"guest": "Cl", "face": "C54-TiSi₂(111)", "about": "Cl in place of Ti, from the face inwards. That bears on whether it gathers at the face of a growing film of TiSi2, or is buried in it. The face was cut from the crystal with a = 4.81, b = 8.27, c = 8.54 Å, with Si outermost.", "method": "Plane-wave PAW DFT in VASP 6.6.1, with its usual datasets at 450 eV. rev-vdW-DF2 made the structures, from the proposals of the learned potential PET-MAD. RPBE, BEEF-vdW and r²SCAN+rVV10 are single points on those, with all lengths scaled to each one's own lattice. The face is an ideal one, in a small cell with no other defect, and energies are electronic unless they say otherwise. The slab is Ti18Si36, 10.6 Å thick with its lowest 15 atoms held, in a cell of 0.68 nm² by 24.4 Å. Its k-mesh is 3×2 shifted for structures and 5×4 shifted for energies, which are extrapolated from a Gaussian smearing of 0.2 eV, and have a dipole correction. The slab's runs have no spin, and each state was tested for a magnet from one start in rev-vdW-DF2. As the clean slab relaxed, an atom moved by 1.07 Å from the ideal cut. Against rev-vdW-DF2's, lengths are +0.7% in RPBE, -0.1% in BEEF-vdW, -0.4% in r²SCAN+rVV10. The guest is counted from HCl less ½ H2, in the gas, and the atom that it replaces from solid Ti, which needn't be in equilibrium with this compound.", "search": "One Ti atom was replaced in each of 3 of its planes. At each site, PET-MAD relaxed 32 starts up to 1.5 Å off the site, and DFT the lowest one or two that stayed within 2.4 Å of it and left the other atoms on theirs. Any structure in which whole planes of the film had slid was set aside, even if lower, since these values are for the unfaulted film. The guest may be lower between the atoms, on top of the face, or where a neighbour has filled the site, none of which is sought here, and nor is any barrier.", "known_errors": ["Our check against measurements, mostly quoted ones, had only lone atoms in pure metals, with no halogen and only two on a lattice site. It added the interstitials' zero-point energies. For the deepest H's energy against the enthalpy of solution in the bulk, in 14 cases (H), rev-vdW-DF2 was off by a mean 0.11 eV (24% of their mean size), and by 21% in the changes between them, which met our mark. The first figure is 42% in RPBE, 52% in BEEF-vdW and 23% in r²SCAN+rVV10. For the face's state against the deepest, beside the enthalpy of segregation, in 15 cases (C, S, Si and H), rev-vdW-DF2 was off by a mean 0.29 eV (23% of their mean size), and by 56% in the changes between them, which missed our mark. The first figure is 25% in RPBE, 25% in BEEF-vdW and 30% in r²SCAN+rVV10. Those on a lattice site were off by 0.70 eV (50%) and 0.75 eV (79%), against measurements that we had marked beforehand as weak.", "In random samples, the differences between a case's states and tops moved by a mean 0.01 eV (1% of their mean size) and at most 0.10 eV, in 174 cases, with two more k-points each way in rev-vdW-DF2. Lone atoms' formation energies then moved by a mean 0.01 eV (1% of their mean size) and at most 0.14 eV, in 171 cases. The Bader charges' grid wasn't tested.", "Our DFT code, a second code with its own datasets, differed on the energies between states and tops by a mean 0.02 eV (1% of their mean size) and at most 0.14 eV, in 122 cases, and in r²SCAN+rVV10 by a mean 0.02 eV (1% of their mean size) and at most 0.15 eV, in 122 cases. It didn't repeat the formation energies.", "On lattice sites, a larger slab moved those differences in rev-vdW-DF2 by a mean 0.11 eV (13% of their mean size) and at most 0.53 eV, in 18 cases, and the formation energies by a mean 0.09 eV (5% of their mean size) and at most 0.59 eV, in 20 cases.", "Between the atoms, a larger slab moved those differences in rev-vdW-DF2 by a mean 0.08 eV (4% of their mean size) and at most 0.37 eV, in 9 cases, and the formation energies by a mean 0.05 eV (4% of their mean size) and at most 0.20 eV, in 9 cases.", "With three times the starts, on the same potential, 1 of 119 states and 1 of 15 tops were new or over 0.05 eV lower."], "sites": [{"site_under_the_outermost_atoms_Å": 1.0, "outcome": "No minimum was found with the guest on that site. DFT's starts ended 2 with the guest over 2.4 Å from the site."}, {"site_under_the_outermost_atoms_Å": 1.8, "outcome": "No minimum was found with the guest on that site. DFT's starts ended 2 with the guest over 2.4 Å from the site."}, {"site_under_the_outermost_atoms_Å": 4.7, "the_guest_lies": "beside or over the vacancy, rather than in it", "formation_energy_eV": {"rev-vdW-DF2": 5.5, "RPBE": 6.12, "BEEF-vdW": 6.04, "r²SCAN+rVV10": 6.11, "range": "0.62 eV, 10% of their mean size", "signs": "agree"}, "in_rev-vdW-DF2": {"move_off_the_site_Å": 1.01, "height_over_the_clean_face's_outermost_atoms_Å": -5.21, "nearest_neighbours_Å": {"Si": [2.29, 2.45, 2.62, 2.75], "Ti": [2.47]}, "bader_charge_e": -0.86, "largest_move_of_a_film_atom_Å": 0.46, "it_and_its_neighbours_Å": "Cl 0.00 0.00 -5.21; Si 1.98 -0.67 -6.14; Si -1.58 -0.32 -7.06; Ti 0.16 -2.45 -5.51; Si 1.83 1.58 -4.20; Si 0.31 1.70 -7.35"}}], "run_times": ["rev-vdW-DF2 single points on a crystal at several volumes in VASP, 2 runs (2 to 6 atoms): 539 to 784 s each on 16 vCPUs (AMD EPYC).", "RPBE single points on a crystal at several volumes in VASP, 2 runs (2 to 6 atoms): 63 to 281 s each on 16 vCPUs (AMD EPYC).", "BEEF-vdW single points on a crystal at several volumes in VASP, 2 runs (2 to 6 atoms): 542 to 917 s each on 16 vCPUs (AMD EPYC).", "r²SCAN+rVV10 single points on a crystal at several volumes in VASP, 2 runs (2 to 6 atoms): 160 to 1,004 s each on 16 vCPUs (AMD EPYC).", "a search with the learned potential PET-MAD, 4 runs (54 atoms): 59 to 97 s each on 16 vCPUs (AMD EPYC).", "rev-vdW-DF2 relaxation of a slab in VASP, with the learned potential PET-MAD choosing the steps, 8 runs (54 atoms): 446 to 1,985 s each on 16 vCPUs (AMD EPYC, Intel Xeon).", "rev-vdW-DF2 single point on a slab in VASP, with Bader's charges by critic2, 3 runs (54 atoms): 620 to 763 s each on 16 vCPUs (AMD EPYC).", "RPBE, BEEF-vdW and r²SCAN+rVV10 single points on a slab in VASP, 2 runs (54 atoms): 1,650 to 2,654 s each on 16 vCPUs (AMD EPYC).", "rev-vdW-DF2 test for spin in VASP, 2 runs (54 atoms): 963 to 1,102 s each on 16 vCPUs (AMD EPYC).", "rev-vdW-DF2 relaxation of a molecule, and its single points in four functionals, in VASP, 2 runs (2 atoms): 132 to 182 s each on 16 vCPUs (AMD EPYC)."]}